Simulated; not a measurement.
{"formula": "UP2O7", "space_group": "P1", "property": "spontaneous polarisation and its reversal", "method": {"name": "r²SCAN+U (U = 1 eV on uranium), by the Berry phase along a path from a relaxed non-polar structure, at 0 K", "program": "The DFT code, with our own scripts for that structure, the path, the branch and the barrier", "known_error": "In our tests on 22 ferroelectric phases, the polarisation at 0 K was typically 28% from the one measured at finite temperature and usually too high, by half or more in all five with barriers under 5 meV per atom. At worst it was 6.6 times the measured one in SrBi₂Ta₂O₉ and 3.5 times in Sn₂P₂S₆, or 1.9 and 2.3 times other published values, which we took up only after seeing those misses. No measurement tests the barrier or the field."}, "notes": ["The reference is the top of the path. Another route could be easier.", "The tests that give the known error had no compound of U.", "The values leave out spin–orbit coupling.", "The remaining notes are on the crystal's structure and ground state.", "The ground state's moments on uranium are the spins alone, without the orbital moments that spin–orbit coupling brings. The real moments on uranium, and their order, may be quite different, or they may vanish.", "In our tests on UO₂, CeO₂ and CeF₃, the gap in r²SCAN+U was about 1 to 3 eV too narrow (against the measured gaps in Chen and Kaltsoyannis, J. Phys. Chem. C 126, 11426, 2022; Lukens et al., Chemical Science, 2023; and Itoh et al., Journal of Luminescence, 2009).", "With spin–orbit coupling a gap in r²SCAN+U is usually too narrow, so it needn't be nearer the real one than the gap without.", "r²SCAN+U can choose the wrong magnetic order, or give one to a crystal that really has none."], "caution": "The crystal's structure or ground state is in some doubt; see the notes after the results.", "values": {"spontaneous_polarisation_μC_per_cm2": 0, "switching_barrier_upper_bound_meV_per_atom": 8.5, "polar_well_depth_upper_bound_meV_per_atom": null, "ideal_switching_field_upper_bound_MV_per_cm": null, "reference_band_gap_eV": 1.86, "reference_energy_above_the_crystal_meV_per_atom": null, "reference_structure": {"space_group": "P-1", "cell": {"a": 8.845, "b": 8.872, "c": 8.892, "alpha": 89.66, "beta": 89.8, "gamma": 89.82}, "sites": [["U", "1a", 0, 0, 0], ["U", "1e", 0.5, 0.5, 0], ["U", "1f", 0.5, 0, 0.5], ["U", "1g", 0, 0.5, 0.5], ["P", "2i", 0.1015, 0.3967, 0.1031], ["P", "2i", 0.1023, 0.8977, 0.3972], ["P", "2i", 0.3983, 0.3974, 0.6041], ["P", "2i", 0.3984, 0.8982, 0.8974], ["O", "1b", 0, 0, 0.5], ["O", "1c", 0, 0.5, 0], ["O", "1d", 0.5, 0, 0], ["O", "1h", 0.5, 0.5, 0.5], ["O", "2i", 0.0564, 0.4299, 0.2641], ["O", "2i", 0.0557, 0.9286, 0.2362], ["O", "2i", 0.0683, 0.2353, 0.0599], ["O", "2i", 0.0719, 0.7359, 0.4433], ["O", "2i", 0.2359, 0.4439, 0.5754], ["O", "2i", 0.2363, 0.9472, 0.9241], ["O", "2i", 0.2642, 0.4391, 0.0708], ["O", "2i", 0.2643, 0.9432, 0.4271], ["O", "2i", 0.4258, 0.7366, 0.9465], ["O", "2i", 0.4284, 0.2357, 0.5588], ["O", "2i", 0.4462, 0.4278, 0.7645], ["O", "2i", 0.4485, 0.9264, 0.7366]]}}, "structure": {"cell": {"a": 8.588, "b": 8.779, "c": 8.838, "alpha": 89.68, "beta": 90.41, "gamma": 90}, "sites": [["U", "1a", 0, 0, 0], ["U", "1a", 0.0174, 0.489, 0.4988], ["U", "1a", 0.5172, 0.5004, 1.0437], ["U", "1a", 0.5002, 0.986, 0.5434], ["P", "1a", 0.1068, 0.6001, 0.1043], ["P", "1a", 0.1022, 0.087, 0.4034], ["P", "1a", 0.4141, 0.5832, 0.6391], ["P", "1a", 0.4096, 0.1012, 0.9374], ["P", "1a", 0.6049, 0.9005, 0.1413], ["P", "1a", 0.6078, 0.3863, 0.4373], ["P", "1a", 0.912, 0.4013, 0.9014], ["P", "1a", 0.911, 0.8881, 0.6061], ["O", "1a", 0.0595, 0.4675, 0.99], ["O", "1a", 0.0358, 0.5627, 0.2565], ["O", "1a", 0.0806, 0.0449, 0.2383], ["O", "1a", 0.0466, 0.7501, 0.0413], ["O", "1a", 0.0952, 0.2574, 0.4273], ["O", "1a", 0.2336, 0.0947, 0.9356], ["O", "1a", 0.268, 0.5075, 0.5787], ["O", "1a", 0.2827, 0.592, 0.1088], ["O", "1a", 0.2478, 0.0182, 0.4735], ["O", "1a", 0.4196, 0.7508, 0.5978], ["O", "1a", 0.4716, 0.2516, 0.9963], ["O", "1a", 0.4379, 0.5562, 0.8073], ["O", "1a", 0.4778, 0.0606, 0.7851], ["O", "1a", 0.4575, -0.03, 0.0544], ["O", "1a", 0.5627, 0.5093, 0.5614], ["O", "1a", 0.6013, 0.7314, 0.1085], ["O", "1a", 0.5305, 0.4307, 0.2889], ["O", "1a", 0.5537, 0.2319, 0.4935], ["O", "1a", 0.5778, 0.933, 0.3072], ["O", "1a", 0.735, 0.894, 0.6126], ["O", "1a", 0.7658, 0.4741, 0.9633], ["O", "1a", 0.7513, 0.975, 0.0812], ["O", "1a", 0.7833, 0.3986, 0.4293], ["O", "1a", 0.9385, 0.4394, 0.736], ["O", "1a", 0.9157, 0.2312, 0.9307], ["O", "1a", 0.9846, 0.929, 0.7568], ["O", "1a", 0.972, 0.7383, 0.5457], ["O", "1a", 0.9534, 0.0198, 0.4881]], "relaxed_in": "r²SCAN+U (U = 1 eV on uranium)", "starting_structure": "a calculated one from the Materials Project"}, "ground_state": {"method": "r²SCAN+U", "program": "dft", "energy_above_hull_meV_per_atom": 11, "magnetic_order": "ferrimagnetic", "kind_of_order_is_decided_in_this_method": false}, "notes_on_the_results": {"notes": ["The polarisation is under 0.3 μC/cm², which the calculation doesn't resolve, and is given as 0. The polarisation is the change from the reference, a non-polar structure halfway to the reversed crystal, on the one branch that the Berry phase follows over 7 points of a path from there to the crystal, which are interpolated and not relaxed. It is the charge that this route carries, and one that moves other atoms, or turns whole molecules, can give another size or the opposite sign.", "Relaxed with its symmetry held, the reference came out 8.5 meV per atom above the crystal. It is given with its own axes, origin and order of sites.", "No switching field is given, since that needs a clear barrier, and a polarisation that is sizeable and grows steadily all along the path.", "The path has a gap at every point that was calculated.", "With a U this crystal's electrons have several states, which weren't searched again in the reference. That could therefore lie lower, so its energy, the well's depth and the field aren't given as values.", "The remaining notes are on the crystal's structure and ground state.", "The crystal's relaxation moved far from the starting structure.", "The crystal lies 11 meV per atom above another structure of this formula, one from the Materials Project in space group Pna2_1.", "The magnetic order is undecided, since the lowest states are too close to rank with confidence.", "The ground state's band edges weren't searched for again with spin–orbit coupling, so its gap with that may be too wide."]}, "run_times": {"this_property": ["r²SCAN+U relaxation, 2 runs (40 atoms, spin-polarised): 5.2 min (54 k-points, 2 steps) and 17 min (16 k-points, 19 steps) on 16 vCPUs (AMD EPYC).", "r²SCAN+U single point with band energies, 3 runs (40 atoms, 54 k-points, spin-polarised): from 4.3 min (bands at 30 k-points) to 8.4 min (bands at 94 k-points) on 16 vCPUs, summing to 17 min.", "r²SCAN+U single point with Berry-phase polarisation, 7 runs (40 atoms, 3×3×3 k-mesh, spin-polarised): 3.5 to 9.2 min each on 16 vCPUs, summing to 50 min.", "Together these used 24 vCPU-hours."]}}